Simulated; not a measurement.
{"formula": "CdZnO2", "space_group": "Cm", "property": "refractive index and optical absorption", "method": {"name": "r²SCAN by independent particles, moved to HSE06's gap, without excitons, local fields, phonons or spin–orbit coupling", "program": "dft", "known_error": "In our tests on 54 crystals with direct gaps over 1.2 eV, it missed the refractive index measured below the gap by 3% on average, while Abbe numbers were about a quarter too high, and absorption near the edge was often only half the measured."}, "notes": ["The onsets share the error of HSE06's gap. In our tests on 31 oxides and halides of Zn, Cd, Ga, In, Ge, Sn or Sb, HSE06's gap was nearly always narrower than the measured one, by 0.55 eV on average.", "The remaining notes are on the crystal's structure and ground state.", "The gap of an oxide of Zn, Cd, In or tetravalent Sn in r²SCAN is often half the real one."], "caution": "Some of these results are doubtful; see the notes after them.", "values": {"refractive_index_at_long_wavelengths": 2.22, "electronic_permittivity": 4.91, "refractive_index_at_589_nm": 2.37, "refractive_index_at_589_nm_by_polarisation": {"nearly perpendicular to the ab plane": 2.28, "at 7° from a": 2.39, "along b": 2.45}, "birefringence_at_long_wavelengths": 0.024, "birefringence_at_589_nm": 0.178, "abbe_number": null, "onset_of_direct_absorption_at_1_per_μm_eV": 1.52, "onset_above_band_gap_eV": 0.27, "onset_of_direct_absorption_at_10_per_μm_eV": 2.36, "direct_absorption_at_589_nm_per_μm": 8.0, "efficiency_of_an_ideal_solar_cell_0.5_μm_thick_by_direct_absorption_percent": 24.7}, "structure": {"cell": {"a": 12.06, "b": 3.093, "c": 6.164, "beta": 118.42}, "sites": [["Cd", "2a", 0, 0, 0], ["Cd", "2a", 0.2427, 0, 0.4945], ["Zn", "2a", 0.4822, 0, 0.4827], ["Zn", "2a", 0.7556, 0, 1.0006], ["O", "2a", 0.3278, 0, 0.8971], ["O", "2a", 0.5751, 0, 0.8389], ["O", "2a", 0.5895, 0, 0.3316], ["O", "2a", 0.8548, 0, 0.3721]], "relaxed_in": "r²SCAN", "starting_structure": "a calculated one from the Alexandria database"}, "ground_state": {"method": "r²SCAN", "program": "dft", "energy_above_hull_meV_per_atom": 95, "magnetic_order": "none"}, "notes_on_the_results": {"notes": ["Every transition is moved up by 0.96 eV, which makes the least direct gap 1.45 eV, as in HSE06. The band gap in HSE06 is 1.26 eV, and without phonons nothing is absorbed between the two.", "The transition across r²SCAN's least direct gap, at Γ, is weak: its Kane energy 2|p|²/m is 0.16 eV, as a mean over polarisations. The first transition at that point whose mean Kane energy is 1 eV or more lies 0.06 eV higher.", "Some polarisation reaches 1 per μm at 1.50 eV, and at 1.68 eV all of them do, a spread of 0.17 eV. The first polarisation lies nearly perpendicular to the ab plane and the last at 7° from a, 89° apart.", "Light of 589 nm lies above the direct gap, so the index there is the real part of a complex one, which we haven't tested and which can change fast with the wavelength. The mean index doesn't rise from 656 nm to 486, where it is 2.44 and 2.25, so it has no Abbe number.", "Sunlight (AM1.5G) offers 37.3 mA/cm² above the band gap of 1.26 eV, of which a film 500 nm thick on a mirror, with no reflection at its front, absorbs 28.2 by direct transitions. With only the radiative loss of a perfect absorber with that gap, a film's efficiency would be 24.7%. That is as uncertain as the absorption near the edge.", "The shift exceeds the gap that it corrects, so the strength of the absorption near the edge is uncertain.", "The remaining notes are on the crystal's structure and ground state.", "Another structure of this formula, one from Alexandria in space group Pna2_1, lies 54 meV per atom below the crystal."]}, "run_times": {"this_property": ["HSE06 single point with band energies (8 atoms, 144 k-points, bands at 2 k-points): 18 s on 16 vCPUs (AMD EPYC).", "r²SCAN single point with independent-particle optics (8 atoms, 384 k-points, 68 bands, k·p interpolation between the k-points): 62 s on 4 vCPUs (Intel Xeon).", "r²SCAN single point with independent-particle optics (8 atoms, 384 k-points, 1 k-point for the optics, 10 empty bands): 38 s on 4 vCPUs (Intel Xeon).", "Together these used 11 vCPU-minutes."]}}